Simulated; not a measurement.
{"material": "amorphous SiO₂/largely crystalline HfO₂ with an oxide layer of 50% In and 50% Na", "family": "dipole layers between amorphous silica and largely crystalline hafnia", "design": {"dopant": "Na", "codopant": "In", "share": 50}, "added_cations_1e14_per_cm2": {"In": 3.63, "Na": 3.63}, "method": "Learned potentials made this structure. NEP89 quenched the two films, and PET-MAD relaxed them, and then, with every mass set to 25 u, melted the middle of the stack at 5000 K, held it at 3200 K for 4.5 ps, cooled it to 1400 K in 9 ps and then to 100 K, and relaxed it. r²SCAN at 500 eV (PAW, Γ point, dipole correction) then relaxed it for up to 12 steps, towards 0.12 eV/Å. Atoms tagged 0 stayed where the potentials put them, and those tagged 2 moved as one body. The undoped stacks' and crystalline oxides' values were calculated beforehand in the DFT code, with the same PAW files. A threshold shift is the vacuum step of a blank, which is the same stack with a layer of HfO₂, less this stack's.", "check_against_measurements": "This method missed its check: for six elements, differences between mean shifts were 0.32 V off, where 0.25 was allowed and predicting no change gives 0.44. That supports a large change's direction, and not its size. The other quantities are unchecked. No measured shift was compared for In. No measured shift was compared for Na.", "limits": "There is no silicon channel, gate metal or fixed charge, and the layer was put at the interface by hand. The potentials have no explicit long-range electrostatics. PET-MAD's energies favour large dipoles more than r²SCAN's do, so it probably exaggerates differences between layers. The slab's free faces can set its gap. The melt's height is fixed by an assumed volume for each oxide, which the added thickness mostly repeats.", "note": "This is one small glass. Its step scatters from glass to glass by 0.6 to 1.2 V, depending on the layer, so only the mean of many is a prediction. A state's shares are as the DFT code divides it among the atoms, and another division would give other shares.", "zero_of_the_shifts": "The blank only adds HfO₂ to HfO₂, which should shift nothing, yet its vacuum step lies 0.26 ± 0.05 V from that of the stack with no layer, for an unknown cause. So the zero of these shifts is unsure by about that much, and those from the blank were mostly more negative than the measured ones.", "threshold_shift_of_all_cells_V": {"mean": -0.918, "standard_error": 0.085, "cells": 128, "mean_from_the_stack_with_no_layer": -0.653}, "r2SCAN": {"vacuum_step_hafnia_less_silica_eV": -0.309, "slab_gap_eV": 3.137, "highest_filled_state_shares": {"Si": 0.0, "O": 0.93, "Hf": 0.06, "Na": 0.0, "In": 0.01}, "lowest_empty_state_shares": {"Si": 0.07, "O": 0.58, "Hf": 0.05, "Na": 0.05, "In": 0.25}, "threshold_shift_V": -1.783, "largest_force_left_eV_per_angstrom": 0.096, "dopants": {"In": {"effective_coordination_number": 4.48, "oxygen_bond_angstrom": 2.095, "share_of_its_oxygens_on_Si": 0.22, "share_of_its_oxygens_on_Hf": 0.78}, "Na": {"effective_coordination_number": 3.66, "oxygen_bond_angstrom": 2.379, "share_of_its_oxygens_on_Si": 0.6, "share_of_its_oxygens_on_Hf": 0.67}}, "Si_O_Si_bridges": 43, "oxygens_on_one_Si": 10, "O_O_bonds": 0}, "structure_from_the_learned_potentials": {"cell_angstrom": [10.5, 10.5, 29.0], "elements": "Si O Si Si Si O O O O Si O O Si O O O O O Si O O Si O O Si Si O Si O Si O O O O Si O O Si O Si O O O Si Si O Si Si Si O Si O O O Si O O O O O O O O Si O O O O O Si O O O Hf Hf Hf Hf Hf Hf O Hf O Hf O O O O O Hf Hf O O O O Hf O O O Hf O O O O O Hf O O O O Hf Hf Hf Hf O O O O O O O O Hf O Hf O O O Hf O O O O Hf O O O O Hf O Hf O O Hf O Na O O O O O O Na In In In Na O O In Na", "tags": "1111011000111011111000110010011000100100011110010011110001100100001101111212212111112121222112222111121212112122121122111121122111221122222212221111111111111111", "positions_angstrom": [[1.562, 8.583, 13.694], [7.398, 1.514, 12.175], [6.604, 6.679, 16.768], [2.58, 7.776, 9.584], [8.864, 7.868, 6.558], [10.035, 2.36, 12.104], [2.01, 7.01, 10.917], [5.533, 2.681, 6.896], [7.373, 4.471, 6.256], [2.384, 2.802, 9.111], [7.216, 5.158, 17.23], [9.335, 4.19, 10.524], [5.062, 5.995, 11.821], [10.433, 10.126, 8.786], [5.075, 10.283, 10.753], [8.805, 1.361, 9.95], [9.431, 8.063, 10.482], [3.098, 9.33, 9.618], [8.117, 7.587, 9.635], [9.747, 3.645, 5.607], [7.304, 3.575, 8.7], [9.928, 2.061, 5.987], [7.101, 7.31, 15.407], [9.0, 7.885, 13.079], [4.35, 5.27, 9.016], [6.373, 3.944, 7.406], [0.822, 8.94, 12.288], [0.784, 9.171, 7.774], [3.167, 4.187, 8.896], [2.056, 6.037, 12.215], [1.022, 4.756, 12.047], [6.188, 0.344, 5.877], [8.029, 0.079, 7.722], [1.421, 7.861, 8.46], [0.166, 3.615, 11.221], [2.064, 2.247, 7.648], [4.922, 0.519, 8.23], [6.703, 0.442, 13.238], [10.311, 8.581, 6.637], [8.949, 4.845, 6.388], [3.718, 6.763, 9.095], [1.779, 6.925, 13.561], [6.263, 5.65, 12.803], [8.471, 4.62, 9.24], [4.043, 0.181, 9.567], [1.906, 10.106, 7.091], [2.13, 1.106, 6.515], [8.88, 1.289, 11.553], [5.07, 1.144, 6.729], [5.334, 5.141, 7.747], [5.806, 8.934, 11.282], [4.888, 7.62, 11.601], [3.232, 1.576, 9.865], [7.817, 6.002, 9.79], [7.746, 10.481, 6.116], [3.649, 1.097, 5.931], [9.071, 6.394, 5.883], [5.15, 5.138, 10.431], [5.049, 6.238, 16.798], [9.815, 1.931, 7.616], [0.899, 1.515, 5.516], [6.511, 9.434, 12.643], [9.45, 4.824, 7.945], [9.256, 0.728, 8.555], [8.181, 7.773, 8.043], [7.981, 8.925, 5.677], [3.596, 5.471, 12.462], [5.245, 1.047, 13.685], [8.751, 1.072, 5.399], [9.729, 8.743, 11.953], [6.879, 8.457, 10.181], [1.113, 3.034, 10.058], [10.072, 8.051, 17.217], [6.99, 9.13, 23.171], [1.238, 9.084, 16.958], [8.74, 6.546, 22.072], [5.238, 1.294, 22.07], [3.462, 7.061, 18.887], [5.238, 6.544, 22.074], [10.02, 5.632, 18.16], [6.956, 8.879, 19.613], [5.415, 6.663, 19.966], [9.275, 4.423, 16.571], [3.593, 5.051, 18.486], [1.737, 10.425, 23.541], [9.339, 5.347, 14.878], [10.493, 5.137, 21.593], [1.604, 1.165, 19.928], [10.489, 9.133, 23.172], [1.738, 6.544, 22.077], [10.485, 10.387, 21.588], [3.657, 2.502, 17.936], [2.929, 10.465, 16.941], [3.487, 10.382, 21.586], [10.489, 3.881, 23.174], [6.99, 2.407, 21.782], [1.736, 2.731, 23.598], [8.521, 2.784, 15.844], [3.754, 0.331, 14.996], [2.512, 1.818, 15.002], [8.626, 6.571, 20.069], [8.74, 7.982, 23.599], [1.109, 9.04, 19.04], [5.238, 10.423, 23.543], [7.035, 2.163, 19.419], [10.49, 7.663, 21.782], [1.743, 3.708, 20.05], [0.28, 0.455, 17.368], [8.737, 10.423, 23.547], [4.647, 0.326, 18.224], [8.74, 1.295, 22.072], [3.489, 9.13, 23.17], [0.002, 0.182, 19.417], [1.738, 7.984, 23.601], [5.059, 1.55, 19.965], [4.633, 8.975, 18.943], [6.991, 10.38, 21.586], [3.488, 7.657, 21.785], [1.728, 6.714, 19.892], [8.822, 1.327, 19.966], [2.621, 7.627, 17.19], [7.076, 5.498, 19.424], [10.488, 2.415, 21.779], [5.077, 4.108, 17.269], [8.318, 3.817, 19.373], [6.99, 7.657, 21.783], [8.736, 5.173, 23.544], [10.286, 7.429, 19.089], [0.373, 3.388, 17.302], [6.718, 0.087, 18.696], [5.239, 2.731, 23.596], [3.485, 5.13, 21.59], [3.568, 3.442, 19.815], [6.35, 2.459, 17.613], [6.986, 5.131, 21.588], [3.488, 2.408, 21.783], [5.237, 5.172, 23.546], [3.487, 3.879, 23.174], [8.74, 2.732, 23.6], [1.736, 1.296, 22.068], [5.314, 0.329, 16.294], [5.239, 7.982, 23.597], [6.989, 3.879, 23.172], [1.738, 5.174, 23.553], [9.896, 1.38, 14.74], [5.227, 3.484, 15.44], [9.27, 10.301, 11.991], [5.704, 3.97, 19.44], [7.682, 0.381, 14.52], [7.055, 7.499, 18.102], [0.687, 9.095, 14.94], [4.112, 3.248, 13.563], [10.406, 4.09, 19.511], [6.698, 1.899, 15.653], [1.783, 1.95, 17.05], [8.789, 8.887, 15.427], [8.933, 9.066, 19.582], [3.058, 9.192, 13.992], [7.936, 6.295, 13.792], [3.658, 7.017, 15.224]]}, "structure_after_r2SCAN": {"cell_angstrom": [10.5, 10.5, 29.0], "elements": "Si O Si Si Si O O O O Si O O Si O O O O O Si O O Si O O Si Si O Si O Si O O O O Si O O Si O Si O O O Si Si O Si Si Si O Si O O O Si O O O O O O O O Si O O O O O Si O O O Hf Hf Hf Hf Hf Hf O Hf O Hf O O O O O Hf Hf O O O O Hf O O O Hf O O O O O Hf O O O O Hf Hf Hf Hf O O O O O O O O Hf O Hf O O O Hf O O O O Hf O O O O Hf O Hf O O Hf O Na O O O O O O Na In In In Na O O In Na", "tags": "1111011000111011111000110010011000100100011110010011110001100100001101111212212111112121222112222111121212112122121122111121122111221122222212221111111111111111", "positions_angstrom": [[1.49, 8.562, 13.656], [7.353, 1.482, 12.17], [6.45, 6.624, 16.684], [2.575, 7.77, 9.585], [8.864, 7.868, 6.558], [9.998, 2.338, 12.084], [1.976, 6.985, 10.889], [5.533, 2.681, 6.896], [7.373, 4.471, 6.256], [2.384, 2.802, 9.111], [7.064, 5.113, 17.154], [9.333, 4.18, 10.508], [5.019, 5.978, 11.814], [10.433, 10.126, 8.786], [5.068, 10.265, 10.738], [8.783, 1.343, 9.947], [9.4, 8.07, 10.455], [3.083, 9.331, 9.61], [8.092, 7.577, 9.63], [9.747, 3.645, 5.607], [7.304, 3.575, 8.7], [9.928, 2.061, 5.987], [6.982, 7.269, 15.337], [8.962, 7.84, 13.038], [4.35, 5.27, 9.016], [6.373, 3.944, 7.406], [0.784, 8.92, 12.238], [0.784, 9.171, 7.774], [3.167, 4.187, 8.896], [2.011, 6.02, 12.193], [0.998, 4.727, 12.031], [6.188, 0.344, 5.877], [8.029, 0.079, 7.722], [1.421, 7.861, 8.46], [0.145, 3.584, 11.215], [2.064, 2.247, 7.648], [4.922, 0.519, 8.23], [6.624, 0.407, 13.217], [10.311, 8.581, 6.637], [8.949, 4.845, 6.388], [3.718, 6.763, 9.095], [1.699, 6.901, 13.53], [6.224, 5.631, 12.775], [8.467, 4.617, 9.239], [4.037, 0.178, 9.568], [1.906, 10.106, 7.091], [2.13, 1.106, 6.515], [8.838, 1.263, 11.559], [5.07, 1.144, 6.729], [5.334, 5.141, 7.747], [5.775, 8.902, 11.268], [4.835, 7.601, 11.572], [3.231, 1.575, 9.857], [7.801, 5.992, 9.776], [7.746, 10.481, 6.116], [3.649, 1.097, 5.931], [9.071, 6.394, 5.883], [5.136, 5.125, 10.424], [4.9, 6.17, 16.68], [9.815, 1.931, 7.616], [0.899, 1.515, 5.516], [6.488, 9.394, 12.618], [9.45, 4.824, 7.945], [9.256, 0.728, 8.555], [8.181, 7.773, 8.043], [7.981, 8.925, 5.677], [3.548, 5.458, 12.431], [5.141, 0.983, 13.617], [8.751, 1.072, 5.399], [9.688, 8.724, 11.938], [6.831, 8.42, 10.154], [1.105, 3.016, 10.051], [9.92, 8.002, 17.144], [6.768, 9.113, 23.103], [1.086, 9.04, 16.926], [8.518, 6.529, 22.004], [5.016, 1.277, 22.002], [3.264, 7.023, 18.864], [5.016, 6.526, 22.005], [9.804, 5.588, 18.138], [6.753, 8.824, 19.547], [5.214, 6.646, 19.9], [9.127, 4.39, 16.526], [3.408, 5.037, 18.421], [1.515, 10.408, 23.473], [9.287, 5.3, 14.831], [10.271, 5.12, 21.525], [1.388, 1.161, 19.847], [10.267, 9.116, 23.104], [1.516, 6.527, 22.009], [10.264, 10.369, 21.52], [3.467, 2.47, 17.871], [2.773, 10.432, 16.872], [3.265, 10.364, 21.518], [10.267, 3.863, 23.106], [6.768, 2.39, 21.714], [1.514, 2.714, 23.529], [8.368, 2.761, 15.791], [3.626, 0.311, 14.949], [2.354, 1.767, 14.923], [8.383, 6.58, 19.998], [8.518, 7.964, 23.531], [0.903, 9.02, 18.983], [5.016, 10.406, 23.474], [6.826, 2.13, 19.37], [10.268, 7.646, 21.714], [1.54, 3.717, 19.991], [0.101, 0.421, 17.276], [8.515, 10.406, 23.478], [4.478, 0.288, 18.173], [8.518, 1.278, 22.004], [3.267, 9.113, 23.102], [-0.206, 0.165, 19.34], [1.517, 7.967, 23.532], [4.839, 1.52, 19.9], [4.46, 8.94, 18.877], [6.769, 10.363, 21.518], [3.266, 7.639, 21.716], [1.508, 6.697, 19.827], [8.627, 1.312, 19.892], [2.48, 7.604, 17.147], [6.868, 5.462, 19.355], [10.266, 2.397, 21.711], [4.883, 4.068, 17.199], [8.109, 3.788, 19.318], [6.768, 7.64, 21.715], [8.514, 5.155, 23.476], [10.071, 7.396, 19.029], [0.204, 3.342, 17.263], [6.519, 0.06, 18.66], [5.017, 2.714, 23.528], [3.263, 5.112, 21.522], [3.353, 3.412, 19.755], [6.178, 2.44, 17.56], [6.764, 5.114, 21.52], [3.266, 2.39, 21.715], [5.015, 5.155, 23.478], [3.266, 3.862, 23.106], [8.518, 2.714, 23.531], [1.514, 1.279, 22.0], [5.17, 0.312, 16.25], [5.017, 7.965, 23.529], [6.767, 3.861, 23.104], [1.517, 5.156, 23.485], [9.782, 1.235, 14.906], [5.04, 3.408, 15.38], [9.229, 10.278, 11.99], [5.488, 3.945, 19.368], [7.566, 0.338, 14.519], [6.85, 7.461, 18.019], [0.592, 9.071, 14.883], [3.93, 3.192, 13.509], [10.185, 4.027, 19.483], [6.552, 1.869, 15.614], [1.618, 1.917, 16.981], [8.649, 8.841, 15.399], [8.725, 9.051, 19.487], [2.986, 9.16, 13.937], [7.89, 6.26, 13.768], [3.494, 6.984, 15.199]]}, "run_times": ["melt and quench of 2 cells with the learned potential PET-MAD, 64 runs (160 atoms): 1,886 to 6,805 s each on 4 vCPUs (AMD EPYC, Intel Xeon).", "r²SCAN relaxation, 128 runs (160 atoms): 115 to 591 s each on 16 vCPUs (AMD EPYC, Intel Xeon).", "HSE06 single point, 4 runs (160 atoms): 429 to 851 s each on 16 vCPUs (AMD EPYC, Intel Xeon)."]}